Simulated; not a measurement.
{"formula": "Sr2ZnBiP", "space_group": "P2_1/m", "property": "point defect", "of": {"defect": "P vacancy"}, "method": {"name": "r²SCAN+rVV10 supercell at one k-point, searched from several starting structures in PBEsol, corrected for its size, and set against HSE06's band edges", "program": "VASP 6.6.1, with our DFT code for the band edges and the permittivity, and pydefect 0.10.1 for the correction", "known_error": "Seven anion vacancies' levels were 0.6 eV from measured ones on average; formation energies were 0.5 eV off for Schottky and Frenkel pairs, nearly all in halides, and a like calculation of neutral oxygen vacancies was 0.8 eV off."}, "notes": ["Charges from +3 to +1 were calculated, in a supercell of 50 atoms whose images lie 11.2 Å apart. There, at one mean-value k-point, away from Γ, VASP relaxed five defect structures with PBEsol, and then, with r²SCAN+rVV10, the best at each charge that the defect held. A relaxation stops, often at its first step in the second functional, once it is predicted to gain under 4 meV more in the first or 8 meV in the second, and that gain is counted. One that runs out of steps may have up to 50 meV left. The size correction (after Kumagai and Oba) uses a static permittivity of 13 to 20 by axis.", "The remaining notes are on the crystal's structure and ground state.", "Without spin–orbit coupling, the gap in r²SCAN+rVV10 of a compound of Pb, Bi or Po can be far wider than the real one, as it is in PbTe and Bi₂Te₃.", "With spin–orbit coupling a gap in r²SCAN+rVV10 is usually too narrow, so it needn't be nearer the real one than the gap without."], "caution": "Some of these results are doubtful; see the notes after them.", "structure": {"cell": {"a": 7.585, "b": 4.484, "c": 9.378, "beta": 106.74}, "sites": [["Sr", "2e", 0.1946, 0.25, 0.3932], ["Sr", "2e", 0.2259, 0.25, 0.9733], ["Zn", "2e", 0.5191, 0.25, 0.74], ["Bi", "2e", 0.6938, 0.25, 0.3014], ["P", "2e", 0.8286, 0.25, 0.8235]], "relaxed_in": "r²SCAN+rVV10", "starting_structure": "a calculated one from the Alexandria database"}, "values": {"host_band_gap_eV": 0.84, "stable_charges": [1, 0], "further_charges_may_be_stable": true, "transition_levels": [{"charges": "+1/0", "above_valence_band_eV": 0.83, "below_conduction_band_eV": 0.01, "kind": "shallow donor"}], "formation_energy_with_fermi_level_at_valence_band_top_eV": {"+2": 1.45, "+1": 0.9, "0": 1.72}, "formation_energy_with_fermi_level_in_mid_gap_eV": 1.31, "growth_for_these_energies": {"favours_the_defect": "most", "chemical_potentials_from_elements_at_0_K_eV": {"P": -1.21}, "in_equilibrium_with": ["solid Sr₄Zn₅₁ from the Materials Project", "solid Sr₂ZnP₂ from Alexandria", "solid SrZn₂P₂ from the Materials Project"]}}, "ground_state": {"method": "r²SCAN+rVV10", "program": "our DFT code", "energy_above_hull_meV_per_atom": 3, "magnetic_order": "none"}, "notes_on_the_results": {"notes": ["Aligned by the mean electrostatic potential, HSE06's valence-band top lies 0.18 eV below r²SCAN+rVV10's, and its conduction-band bottom 0.12 eV above r²SCAN+rVV10's, whose gap is 0.54 eV with the supercell's settings. These values leave out spin–orbit coupling, which narrows the ground state's gap by 0.14 eV. Unless it is said below, a deep level stays put while those edges move, so its depth changes by that edge's shift.", "The level (+1/0) is shallow: no supercell had that charge, and a hydrogen-like model with a calculated band mass of 0.18 free-electron masses binds it by under 0.01 eV.", "At a charge of +1, its nearest Zn (at first 2.25 Å away) moves about 0.6 Å inwards.", "These energies put the crystal 3 meV per atom above its competing phases of other formulas, which is within the functional's error, so it is taken as level with them, which narrows the chemical potentials' range or fixes them.", "No run was made at a charge of 0, so a deeper state there isn't ruled out. No run was made at a negative charge, since the search stops where PBEsol shows no level of the defect's own for more electrons, so such a state isn't ruled out."]}, "run_times": {"this_property": ["Our DFT code, r²SCAN single point, 2 runs (10 atoms): 10 s (36 k-points) and 22 s (120 k-points) on 4 vCPUs (AMD EPYC).", "Our DFT code, r²SCAN single point with band energies (10 atoms, 72 k-points, bands at 134 k-points): 13 s on 16 vCPUs (AMD EPYC).", "Our DFT code, r²SCAN single point with band energies, 2 runs (10 atoms, 72 k-points): 16 s (bands at 16 k-points) and 16 s (bands at 15 k-points) on 4 vCPUs (AMD EPYC).", "Our DFT code, HSE06 single point with band energies (10 atoms, 50 k-points, bands at 1 k-point): 1.7 min on 16 vCPUs (AMD EPYC).", "Our DFT code, r²SCAN single point with band energies (10 atoms, 72 k-points, bands at 4 k-points): 19 s on 4 vCPUs (Intel Xeon).", "Our DFT code, r²SCAN DFPT Γ-point phonons, permittivity and Born charges with their ground state (10 atoms, 120 k-points, further k-points of its own for the field's response): 1.9 min on 16 vCPUs (AMD EPYC).", "pydefect, finite-size charge corrections, 8 runs: 2 to 3 s each on 4 vCPUs, summing to 18 s.", "Its runs, timed or not, include those on the perfect crystal, and any on an element, but not those behind its hull of competing phases."]}}